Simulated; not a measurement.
{"material": "Ti on AlP(001)", "family": "semiconductors under one contact", "design": {"semiconductor": "AlP", "face": "(001)", "contact": "Ti"}, "name": "Ti on AlP(001)", "semiconductor": "AlP", "semiconductor_face": "(001)", "contact": "Ti", "contact_structure": "hcp", "contact_space_group": "P6_3/mmc", "spin": "none, so any magnetic order is left out", "terminating_element": null, "segregated_element": null, "method": "Periodic cells of alternating semiconductor and contact, each with two interfaces and its own orientation of the contact, which takes the strain. The learned potential PET-MAD chose each cell's endings and arrangement. Our DFT code then relaxed all but the semiconductor's middle in r²SCAN (PAW, 480 eV). A barrier joins r²SCAN's Fermi level to the bulk's HSE06 band edges through the electrostatic potential in that middle, with spin–orbit coupling in the valence edge. It and the interface energy are means of the cell's two interfaces. The interface energy is against the bulk semiconductor and the strained contact, whose strain energy is the learned potential's, at the chemical potentials given, which are in the middle of any range that is left free, and against the pure element for any added atoms. That with no reservoir has each cell at the potentials that favour it least, of those that the two crystals allow. A relaxation has settled once its forces are under 0.12 eV/Å and the next step promises under 0.03 eV, or once they are under 0.35 eV/Å and two steps have gained under 0.03 eV.", "check_against_measurements": {"summary": "The calculated electron barriers were compared with 84 published values, for cleanly laid metals and a few silicides on 16 semiconductors, and their difference between two semiconductors under one contact was 0.42 eV off (root mean square), or 0.38 eV without two partly finished cases. Diamond, SiC, GaN and ZnO were then set aside, as their barriers had been 0.6 to 1.2 eV off in separate checks of changing the contact, and on the other eleven it was 0.30 eV off, against 0.58 eV for predicting none, with barriers that were 0.16 eV too low on average, and nearly 0.4 eV on ZnS, ZnTe and CdTe. The difference between two contacts on one III–V crystal was worse than predicting none, and so was that between two nitrides or other such compounds on Si or Ge. On Ge, counting a later comparison, six of the seven contacts that were calculated under 0.35 eV measure 0.49 to 0.60. The ordered alloys, InAs, GaSb, AlSb, AlP, BP, BAs, BeTe, CdSe, the polar faces of CdS, compound contacts on any of these but Si and Ge, hole barriers, interface energies and the effect of changing the face are unchecked.", "properties": {"electron barrier": {"bar": "missed, with an error in a change of 0.42 eV, against a bar of 0.40 and 1.50 for predicting no change, once two partly finished cases are counted", "least_change_taken_as_resolved": "0.45 eV"}}, "failed": {"a barrier's change between two contacts on one III–V crystal": "an error in a change of 0.22 eV, against a bar of 0.40 and 0.17 for predicting no change", "a barrier's change between two nitrides or other such compounds on Si or Ge": "an error in a change of 0.36 eV, against a bar of 0.40 and 0.26 for predicting no change"}}, "notes": ["every interface is clean and at 0 K; the search lets the outer 3 to 4 Å of each crystal mix, which for a reactive metal can take up most or all of the contact, as that may be only 11 Å thick", "the search is short and can miss the lowest arrangement, and the barriers have no image lowering or band bending", "the k-mesh is shifted to leave out the zone's centre, so states at a band's very edge aren't sampled; a negative barrier means that the Fermi level lies in the band, and its size is rough", "VASP supplied the band edges' small steps from the k-mesh to the true extrema, and the spin–orbit shift"], "caution": "Some of these results are doubtful; see the notes after them.", "electron_barrier_eV": 0.42, "hole_barrier_eV": 1.83, "hse06_band_gap_eV": 2.26, "interface_energy_J_per_m2": -0.72, "interface_energy_with_no_reservoir_J_per_m2": -0.21, "values_are": "means over the cells", "cells_without_a_result": 0, "barrier_standard_error_eV": 0.12, "barrier_standard_error_is": "from the difference between a cell's two interfaces", "chemical_potentials_against_the_elements_eV": {"Al": -0.75, "P": -0.75, "Ti": 0.0}, "cells": [{"contact_face": "(10-11)", "contact_strains_percent": [3.4, -6.8], "area_angstrom2": 59.9, "formula": "Al36P40Ti46", "electron_barrier_eV": 0.35, "hole_barrier_eV": 1.9, "interface_energy_J_per_m2": -0.87, "rough_electron_barriers_at_the_semiconductors_upper_and_lower_faces_from_the_field_in_its_middle_eV": [0.49, 0.22], "k_mesh": [6, 2, 1], "largest_force_eV_per_angstrom": 0.1, "relaxation_settled": true, "thickest_mixed_layer_angstrom": 2.7, "contact_atoms": 46, "contact_atoms_over_3.6_angstrom_from_the_semiconductors": 16, "structure_from_the_learned_potential": {"lattice_angstrom": [[3.869, 3.869, 0.0], [-7.738, 7.738, 0.0], [4.358, -3.031, 37.746]], "species": ["Ti", "Ti", "Ti", "Ti", "Ti", "Ti", "Ti", "Ti", "P", "P", "P", "P", "Ti", "Ti", "Ti", "Ti", "Ti", "Al", "Ti", "Al", "Al", "Al", "P", "P", "P", "P", "Al", "Al", "Al", "Al", "P", "P", "P", "P", "Al", "Al", "Al", "Al", "P", "P", "P", "P", "Al", "Al", "Al", "Al", "P", "P", "P", "P", "Al", "Al", "Al", "Al", "P", "P", "P", "P", "Al", "Al", "Al", "Al", "P", "P", "P", "P", "Al", "Al", "Al", "Al", "P", "P", "P", "P", "Al", "Al", "Al", "Al", "P", "P", "P", "P", "Al", "Al", "Al", "Al", "Ti", "Ti", "P", "Ti", "P", "Ti", "Ti", "Ti", "Ti", "Ti", "P", "P", "Ti", "Ti", "Ti", "Ti", "Ti", "Ti", "Ti", "Ti", "Ti", "Ti", "Ti", "Ti", "Ti", "Ti", "Ti", "Ti", "Ti", "Ti", "Ti", "Ti", "Ti", "Ti", "Ti", "Ti"], "cartesian_positions_angstrom": [[-4.283, 10.711, -16.042], [-3.392, 3.976, -15.786], [0.273, 3.98, -15.7], [-4.255, 7.335, -15.674], [-1.509, 1.871, -15.755], [1.305, 1.26, -15.596], [-1.671, 6.186, -15.465], [-2.05, 8.994, -15.247], [-3.816, 5.603, -13.982], [-4.159, 9.325, -14.019], [0.504, 5.905, -14.006], [-0.03, 2.243, -13.733], [2.132, 3.784, -13.648], [-1.613, 4.184, -13.643], [-5.941, 6.193, -12.583], [-3.399, 7.503, -12.423], [-0.479, 7.612, -12.364], [-5.86, 8.986, -12.321], [-1.898, 2.202, -11.88], [0.345, 3.885, -11.563], [3.574, 3.784, -11.417], [-1.986, 5.281, -11.418], [-4.117, 5.769, -10.562], [-3.773, 9.398, -10.432], [0.042, 6.051, -10.245], [-0.015, 1.946, -10.15], [-1.952, 9.639, -8.931], [-5.692, 9.636, -8.959], [-1.954, 1.993, -8.771], [-2.018, 5.83, -8.856], [-5.795, 7.718, -7.571], [1.952, 3.839, -7.564], [-1.952, 7.751, -7.521], [-1.941, 3.929, -7.47], [0.013, 0.003, -6.162], [0.028, 3.868, -6.143], [-3.888, 3.872, -6.127], [-3.89, 7.737, -6.146], [0.0, 1.935, -4.788], [0.0, 5.804, -4.788], [-3.869, 5.804, -4.788], [-3.869, 9.673, -4.788], [-1.935, 9.673, -3.42], [1.935, 1.935, -3.42], [1.935, 5.804, -3.42], [-1.935, 5.804, -3.42], [-5.804, 7.738, -2.052], [1.935, 3.869, -2.052], [-1.935, 3.869, -2.052], [-1.935, 7.738, -2.052], [-3.869, 3.869, -0.684], [-3.869, 7.738, -0.684], [0.0, 0.0, -0.684], [0.0, 3.869, -0.684], [-3.869, 5.804, 0.684], [-3.869, 9.673, 0.684], [0.0, 1.935, 0.684], [0.0, 5.804, 0.684], [1.935, 5.804, 2.052], [-1.935, 5.804, 2.052], [-5.804, 5.804, 2.052], [1.935, 1.935, 2.052], [-1.935, 3.869, 3.42], [-1.935, 7.738, 3.42], [-5.804, 7.738, 3.42], [1.935, 3.869, 3.42], [0.0, 0.0, 4.788], [0.0, 3.869, 4.788], [-3.869, 3.869, 4.788], [-3.869, 7.738, 4.788], [0.014, 1.925, 6.161], [-0.041, 5.778, 6.152], [-3.852, 5.825, 6.186], [-3.856, 9.69, 6.177], [1.911, 5.724, 7.444], [1.944, 1.931, 7.519], [-5.789, 5.858, 7.548], [-1.927, 5.849, 7.586], [-2.042, 3.754, 8.788], [-1.87, 7.835, 8.94], [-5.738, 7.794, 8.983], [2.033, 3.838, 8.98], [-0.107, 3.745, 10.069], [-3.793, 4.208, 10.367], [-3.764, 7.877, 10.391], [-3.679, 11.16, 10.489], [1.715, 1.959, 10.903], [1.983, 5.621, 10.923], [-0.578, 5.748, 11.204], [-2.706, 5.982, 12.491], [-1.278, 8.919, 12.724], [-3.649, 9.33, 12.736], [-5.409, 7.44, 12.73], [-0.033, 3.853, 12.832], [-0.307, 0.34, 12.88], [0.24, 7.191, 12.917], [1.698, 2.093, 13.351], [-1.853, 1.975, 13.574], [-2.103, 7.639, 14.919], [-4.169, 5.87, 14.963], [-1.962, 4.177, 15.001], [1.974, 3.824, 15.231], [-0.042, 1.991, 15.284], [-4.941, 8.729, 15.321], [-6.863, 6.813, 15.356], [0.129, 5.87, 15.377], [-4.895, 6.813, 17.495], [-2.91, 8.689, 17.403], [-0.018, 3.89, 17.419], [-1.892, 1.944, 17.505], [0.874, 1.041, 17.65], [2.832, 2.896, 17.607], [-2.04, 5.91, 17.339], [-3.961, 4.016, 17.343], [-4.858, 8.668, 19.822], [-6.831, 6.759, 19.767], [-0.049, 5.866, 19.603], [-1.806, 3.924, 19.801], [0.932, 2.955, 19.807], [-1.154, 1.089, 20.029], [-2.005, 7.823, 19.76], [-3.822, 5.815, 19.669]]}, "structure_relaxed_in_r2scan": {"lattice_angstrom": [[3.869, 3.869, 0.0], [-7.738, 7.738, 0.0], [4.409, -3.075, 37.707]], "species": ["Ti", "Ti", "Ti", "Ti", "Ti", "Ti", "Ti", "Ti", "P", "P", "P", "P", "Ti", "Ti", "Ti", "Ti", "Ti", "Al", "Ti", "Al", "Al", "Al", "P", "P", "P", "P", "Al", "Al", "Al", "Al", "P", "P", "P", "P", "Al", "Al", "Al", "Al", "P", "P", "P", "P", "Al", "Al", "Al", "Al", "P", "P", "P", "P", "Al", "Al", "Al", "Al", "P", "P", "P", "P", "Al", "Al", "Al", "Al", "P", "P", "P", "P", "Al", "Al", "Al", "Al", "P", "P", "P", "P", "Al", "Al", "Al", "Al", "P", "P", "P", "P", "Al", "Al", "Al", "Al", "Ti", "Ti", "P", "Ti", "P", "Ti", "Ti", "Ti", "Ti", "Ti", "P", "P", "Ti", "Ti", "Ti", "Ti", "Ti", "Ti", "Ti", "Ti", "Ti", "Ti", "Ti", "Ti", "Ti", "Ti", "Ti", "Ti", "Ti", "Ti", "Ti", "Ti", "Ti", "Ti", "Ti", "Ti"], "cartesian_positions_angstrom": [[-4.329, 10.688, -16.092], [-3.401, 3.953, -15.768], [0.298, 3.919, -15.696], [-4.232, 7.297, -15.7], [-1.533, 1.871, -15.811], [1.267, 1.18, -15.582], [-1.658, 6.163, -15.489], [-2.034, 8.991, -15.188], [-3.786, 5.58, -13.946], [-4.188, 9.328, -14.024], [0.506, 5.856, -13.995], [-0.041, 2.202, -13.742], [2.143, 3.767, -13.63], [-1.598, 4.131, -13.666], [-5.95, 6.125, -12.493], [-3.414, 7.536, -12.415], [-0.496, 7.561, -12.415], [-5.894, 8.953, -12.324], [-1.883, 2.172, -11.889], [0.391, 3.81, -11.573], [3.514, 3.762, -11.406], [-1.998, 5.183, -11.457], [-4.009, 5.839, -10.49], [-3.765, 9.384, -10.418], [-0.03, 6.024, -10.277], [-0.0, 1.922, -10.142], [-1.934, 9.654, -8.943], [-5.678, 9.642, -8.958], [-1.999, 1.991, -8.814], [-2.031, 5.86, -8.855], [-5.79, 7.726, -7.561], [1.948, 3.85, -7.562], [-1.94, 7.771, -7.512], [-1.948, 3.925, -7.49], [0.01, 0.006, -6.174], [0.018, 3.867, -6.161], [-3.878, 3.869, -6.137], [-3.883, 7.74, -6.154], [0.0, 1.935, -4.788], [0.0, 5.804, -4.788], [-3.869, 5.804, -4.788], [-3.869, 9.673, -4.788], [-1.935, 9.673, -3.42], [1.935, 1.935, -3.42], [1.935, 5.804, -3.42], [-1.935, 5.804, -3.42], [-5.804, 7.738, -2.052], [1.935, 3.869, -2.052], [-1.935, 3.869, -2.052], [-1.935, 7.738, -2.052], [-3.869, 3.869, -0.684], [-3.869, 7.738, -0.684], [0.0, 0.0, -0.684], [0.0, 3.869, -0.684], [-3.869, 5.804, 0.684], [-3.869, 9.673, 0.684], [0.0, 1.935, 0.684], [0.0, 5.804, 0.684], [1.935, 5.804, 2.052], [-1.935, 5.804, 2.052], [-5.804, 5.804, 2.052], [1.935, 1.935, 2.052], [-1.935, 3.869, 3.42], [-1.935, 7.738, 3.42], [-5.804, 7.738, 3.42], [1.935, 3.869, 3.42], [0.0, 0.0, 4.788], [0.0, 3.869, 4.788], [-3.869, 3.869, 4.788], [-3.869, 7.738, 4.788], [-0.004, 1.933, 6.154], [-0.048, 5.786, 6.146], [-3.852, 5.822, 6.179], [-3.874, 9.691, 6.155], [1.894, 5.759, 7.453], [1.928, 1.955, 7.512], [-5.81, 5.841, 7.528], [-1.925, 5.868, 7.607], [-2.058, 3.778, 8.817], [-1.868, 7.853, 8.946], [-5.751, 7.8, 8.91], [2.002, 3.885, 8.943], [-0.111, 3.829, 10.103], [-3.801, 4.407, 10.396], [-3.797, 7.573, 10.336], [-3.697, 11.308, 10.412], [1.788, 2.048, 10.89], [1.873, 5.762, 10.937], [-0.675, 5.816, 11.205], [-2.77, 5.887, 12.557], [-1.327, 9.132, 13.222], [-3.645, 9.333, 12.582], [-5.398, 7.552, 12.686], [-0.09, 3.902, 12.845], [-0.304, 0.385, 12.822], [0.089, 7.223, 12.957], [1.734, 2.187, 13.303], [-1.931, 1.97, 13.541], [-1.997, 7.607, 15.067], [-3.976, 5.809, 15.284], [-2.007, 3.976, 15.168], [2.021, 3.83, 15.215], [0.015, 1.952, 15.232], [-4.875, 8.699, 15.255], [-6.705, 6.655, 15.186], [0.019, 5.746, 15.342], [-4.957, 6.864, 17.496], [-2.89, 8.646, 17.361], [0.012, 3.847, 17.372], [-1.879, 1.888, 17.437], [0.879, 1.001, 17.589], [2.886, 2.838, 17.55], [-2.023, 5.835, 17.418], [-3.927, 3.887, 17.471], [-4.836, 8.638, 19.749], [-6.823, 6.756, 19.674], [0.004, 5.723, 19.592], [-1.758, 3.849, 19.738], [0.988, 2.858, 19.762], [-1.122, 1.034, 20.009], [-2.015, 7.739, 19.731], [-3.798, 5.707, 19.645]]}}, {"contact_face": "(10-11)", "contact_strains_percent": [1.0, -4.5], "area_angstrom2": 44.9, "formula": "Al22P27Ti31", "electron_barrier_eV": 0.53, "hole_barrier_eV": 1.73, "interface_energy_J_per_m2": -0.78, "rough_electron_barriers_at_the_semiconductors_upper_and_lower_faces_from_the_field_in_its_middle_eV": [0.08, 0.98], "depth_of_the_deepest_atom_whose_bonding_differs_from_the_bulks_angstrom": 4.1, "k_mesh": [6, 4, 1], "largest_force_eV_per_angstrom": 0.118, "relaxation_settled": true, "thickest_mixed_layer_angstrom": 2.8, "contact_atoms": 31, "contact_atoms_over_3.6_angstrom_from_the_semiconductors": 12, "structure_from_the_learned_potential": {"lattice_angstrom": [[3.869, 3.869, 0.0], [-7.738, 3.869, 0.0], [2.915, -3.549, 33.191]], "species": ["Ti", "Ti", "Ti", "Ti", "Ti", "Ti", "P", "P", "P", "Ti", "Ti", "Ti", "P", "P", "P", "Al", "Al", "Al", "Al", "Al", "P", "P", "P", "Al", "Al", "Al", "P", "P", "P", "Al", "Al", "Al", "P", "P", "P", "Al", "Al", "Al", "P", "P", "P", "Al", "Al", "Al", "P", "P", "P", "Al", "Al", "Al", "P", "P", "P", "Ti", "Al", "Al", "Ti", "Ti", "Ti", "P", "P", "P", "Ti", "Ti", "Ti", "Ti", "Ti", "Ti", "Ti", "Ti", "Ti", "Ti", "Ti", "Ti", "Ti", "Ti", "Ti", "Ti", "Ti", "Ti"], "cartesian_positions_angstrom": [[-0.49, 3.272, -12.584], [-3.32, 4.16, -12.537], [-5.881, 5.511, -12.38], [-8.121, 3.854, -12.432], [-5.482, 2.365, -12.403], [-2.6, 1.48, -11.613], [-0.213, 1.806, -10.585], [-3.732, 5.889, -10.78], [-4.104, 2.857, -10.388], [-1.465, 4.218, -10.176], [-6.228, 3.919, -10.026], [-5.865, 6.979, -9.961], [1.974, 3.728, -7.559], [-5.846, 4.188, -7.535], [-1.935, 3.759, -7.563], [-3.895, 3.885, -6.183], [-0.003, 0.012, -6.155], [0.049, 3.845, -6.186], [-2.595, 1.743, -8.775], [-1.259, 5.968, -8.102], [-3.869, 5.804, -4.788], [0.0, 1.935, -4.788], [0.0, 5.804, -4.788], [-1.935, 1.935, -3.42], [-1.935, 5.804, -3.42], [-5.804, 5.804, -3.42], [-1.935, 3.869, -2.052], [-5.804, 3.869, -2.052], [1.935, 3.869, -2.052], [0.0, 0.0, -0.684], [0.0, 3.869, -0.684], [-3.869, 3.869, -0.684], [0.0, 1.935, 0.684], [0.0, 5.804, 0.684], [-3.869, 5.804, 0.684], [-1.935, 5.804, 2.052], [1.935, 1.935, 2.052], [-1.935, 1.935, 2.052], [-5.804, 3.869, 3.42], [1.935, 3.869, 3.42], [-1.935, 3.869, 3.42], [0.0, 3.869, 4.788], [-3.869, 3.869, 4.788], [0.0, 0.0, 4.788], [0.032, 5.796, 6.173], [-3.863, 5.796, 6.186], [-0.027, 1.95, 6.169], [-5.849, 5.735, 7.495], [-1.883, 5.811, 7.514], [-1.925, 2.021, 7.581], [2.122, 3.84, 8.917], [-5.765, 3.825, 9.014], [-2.166, 3.936, 8.982], [-3.92, 5.78, 9.7], [0.107, 1.206, 9.992], [-0.013, 3.99, 9.876], [2.043, 2.976, 11.449], [-6.078, 3.426, 11.546], [-1.925, 3.47, 11.634], [-4.053, 1.814, 11.726], [-3.863, 5.293, 12.144], [-0.396, 1.094, 12.348], [1.116, 4.544, 13.568], [-1.717, 5.372, 13.711], [-4.009, 7.019, 13.998], [-5.973, 5.145, 13.856], [-3.651, 3.445, 13.86], [-0.856, 2.575, 14.256], [-1.596, 4.304, 16.197], [-4.126, 5.476, 16.255], [1.178, 2.961, 16.074], [-3.033, 1.914, 16.164], [-5.638, 3.214, 16.099], [-0.366, 0.632, 16.394], [-3.316, 3.809, 18.554], [-6.122, 5.035, 18.41], [-0.836, 2.62, 18.357], [-0.98, 5.527, 18.474], [-3.664, 6.477, 18.839], [1.586, 4.142, 18.519]]}, "structure_relaxed_in_r2scan": {"lattice_angstrom": [[3.869, 3.869, 0.0], [-7.738, 3.869, 0.0], [3.037, -3.359, 33.103]], "species": ["Ti", "Ti", "Ti", "Ti", "Ti", "Ti", "P", "P", "P", "Ti", "Ti", "Ti", "P", "P", "P", "Al", "Al", "Al", "Al", "Al", "P", "P", "P", "Al", "Al", "Al", "P", "P", "P", "Al", "Al", "Al", "P", "P", "P", "Al", "Al", "Al", "P", "P", "P", "Al", "Al", "Al", "P", "P", "P", "Al", "Al", "Al", "P", "P", "P", "Ti", "Al", "Al", "Ti", "Ti", "Ti", "P", "P", "P", "Ti", "Ti", "Ti", "Ti", "Ti", "Ti", "Ti", "Ti", "Ti", "Ti", "Ti", "Ti", "Ti", "Ti", "Ti", "Ti", "Ti", "Ti"], "cartesian_positions_angstrom": [[-0.7, 3.031, -12.587], [-3.518, 3.916, -12.427], [-6.01, 5.362, -12.343], [-8.185, 3.647, -12.398], [-5.601, 2.142, -12.369], [-2.737, 1.141, -11.608], [-0.341, 1.597, -10.581], [-3.835, 5.702, -10.734], [-4.195, 2.503, -10.293], [-1.694, 4.028, -10.206], [-6.255, 3.739, -10.054], [-5.98, 6.719, -9.852], [1.931, 3.686, -7.497], [-5.861, 4.165, -7.584], [-1.936, 3.753, -7.555], [-3.915, 3.879, -6.206], [0.001, 0.011, -6.168], [0.008, 3.847, -6.166], [-2.438, 1.669, -8.786], [-1.235, 5.914, -8.115], [-3.869, 5.804, -4.788], [0.0, 1.935, -4.788], [0.0, 5.804, -4.788], [-1.935, 1.935, -3.42], [-1.935, 5.804, -3.42], [-5.804, 5.804, -3.42], [-1.935, 3.869, -2.052], [-5.804, 3.869, -2.052], [1.935, 3.869, -2.052], [0.0, 0.0, -0.684], [0.0, 3.869, -0.684], [-3.869, 3.869, -0.684], [0.0, 1.935, 0.684], [0.0, 5.804, 0.684], [-3.869, 5.804, 0.684], [-1.935, 5.804, 2.052], [1.935, 1.935, 2.052], [-1.935, 1.935, 2.052], [-5.804, 3.869, 3.42], [1.935, 3.869, 3.42], [-1.935, 3.869, 3.42], [0.0, 3.869, 4.788], [-3.869, 3.869, 4.788], [0.0, 0.0, 4.788], [0.042, 5.799, 6.154], [-3.867, 5.794, 6.198], [-0.03, 1.949, 6.144], [-5.876, 5.709, 7.506], [-1.86, 5.798, 7.51], [-1.917, 2.02, 7.566], [2.141, 3.865, 8.876], [-5.797, 3.826, 9.015], [-2.115, 3.923, 8.962], [-3.885, 5.827, 9.588], [0.062, 1.236, 9.98], [0.03, 4.067, 9.882], [2.079, 2.981, 11.395], [-6.072, 3.456, 11.507], [-1.81, 3.404, 11.645], [-4.078, 1.827, 11.717], [-3.819, 5.296, 12.078], [-0.387, 1.103, 12.346], [1.06, 4.497, 13.512], [-1.713, 5.416, 13.688], [-4.038, 7.0, 13.966], [-5.948, 5.107, 13.824], [-3.609, 3.416, 13.785], [-0.888, 2.512, 14.262], [-1.646, 4.271, 16.132], [-4.089, 5.526, 16.277], [1.173, 2.907, 16.043], [-3.132, 1.878, 16.11], [-5.634, 3.247, 16.048], [-0.43, 0.624, 16.363], [-3.374, 3.778, 18.499], [-6.199, 5.053, 18.366], [-0.861, 2.647, 18.258], [-1.124, 5.547, 18.396], [-3.808, 6.489, 18.83], [1.502, 4.176, 18.457]]}}, {"contact_face": "(10-10)", "contact_strains_percent": [-1.7, -6.8], "area_angstrom2": 74.9, "formula": "Al45P50Ti59", "electron_barrier_eV": 0.52, "hole_barrier_eV": 1.74, "interface_energy_J_per_m2": -0.67, "k_mesh": [6, 2, 1], "largest_force_eV_per_angstrom": 0.118, "relaxation_settled": true, "thickest_mixed_layer_angstrom": 2.7, "contact_atoms": 59, "contact_atoms_over_3.6_angstrom_from_the_semiconductors": 23, "structure_from_the_learned_potential": {"lattice_angstrom": [[3.869, 3.869, 0.0], [-11.608, 7.738, 0.0], [-0.239, 1.966, 37.925]], "species": ["Ti", "Ti", "Ti", "Ti", "Ti", "Ti", "Ti", "Ti", "Ti", "Ti", "Ti", "Ti", "P", "P", "P", "Ti", "Ti", "P", "P", "Ti", "Al", "Al", "Ti", "Al", "Al", "Al", "P", "P", "P", "P", "P", "Al", "Al", "Al", "Al", "Al", "P", "P", "P", "P", "P", "Al", "Al", "Al", "Al", "Al", "P", "P", "P", "P", "P", "Al", "Al", "Al", "Al", "Al", "P", "P", "P", "P", "P", "Al", "Al", "Al", "Al", "Al", "P", "P", "P", "P", "P", "Al", "Al", "Al", "Al", "Al", "P", "P", "P", "P", "P", "Al", "Al", "Al", "Al", "Al", "P", "P", "P", "P", "P", "Al", "Al", "Al", "Al", "Al", "P", "P", "P", "P", "P", "Al", "Al", "Al", "Ti", "Ti", "Al", "Ti", "Ti", "Al", "P", "P", "Ti", "Ti", "Ti", "P", "P", "Ti", "P", "Ti", "Ti", "Ti", "Ti", "Ti", "Ti", "Ti", "Ti", "Ti", "Ti", "Ti", "Ti", "Ti", "Ti", "Ti", "Ti", "Ti", "Ti", "Ti", "Ti", "Ti", "Ti", "Ti", "Ti", "Ti", "Ti", "Ti", "Ti", "Ti", "Ti", "Ti", "Ti", "Ti", "Ti", "Ti"], "cartesian_positions_angstrom": [[-3.114, 8.204, -16.265], [-5.0, 6.264, -16.076], [-10.166, 7.555, -16.212], [-8.206, 9.535, -16.086], [-1.771, 3.075, -16.114], [0.188, 5.079, -15.954], [1.439, 3.028, -14.545], [-0.503, 1.113, -14.534], [-7.028, 7.465, -14.539], [-1.906, 6.289, -14.432], [-5.048, 9.456, -14.477], [-3.824, 4.315, -14.434], [-6.316, 5.022, -14.067], [-9.378, 8.391, -14.017], [-0.958, 3.898, -13.864], [-7.578, 10.098, -13.182], [-2.931, 2.078, -13.165], [2.354, 4.045, -12.496], [-5.977, 8.344, -12.524], [-3.696, 7.723, -12.178], [-2.779, 5.044, -12.118], [-4.937, 3.435, -11.981], [-5.844, 5.991, -11.918], [-8.403, 7.548, -11.807], [0.103, 3.632, -11.67], [-11.062, 7.734, -11.072], [-0.024, 5.709, -10.44], [-7.72, 5.683, -10.352], [-3.903, 6.085, -10.276], [-7.834, 9.485, -10.264], [0.024, 1.989, -10.04], [-1.952, 5.801, -8.967], [-5.819, 9.604, -8.966], [-2.03, 1.944, -8.884], [-5.84, 5.796, -8.874], [-9.631, 9.72, -8.757], [-1.969, 3.896, -7.556], [-1.912, 7.714, -7.559], [-9.67, 7.684, -7.552], [-5.792, 7.728, -7.526], [1.94, 3.927, -7.464], [-11.581, 7.743, -6.135], [-3.854, 7.734, -6.159], [-7.739, 7.731, -6.156], [-0.025, 3.87, -6.148], [-3.875, 3.876, -6.147], [0.0, 1.935, -4.788], [-7.738, 5.804, -4.788], [-7.738, 9.673, -4.788], [0.0, 5.804, -4.788], [-3.869, 5.804, -4.788], [-5.804, 9.673, -3.42], [-1.935, 5.804, -3.42], [-5.804, 5.804, -3.42], [-9.673, 9.673, -3.42], [-1.935, 1.935, -3.42], [-9.673, 7.738, -2.052], [-5.804, 3.869, -2.052], [-5.804, 7.738, -2.052], [1.935, 3.869, -2.052], [-1.935, 3.869, -2.052], [-3.869, 7.738, -0.684], [0.0, 3.869, -0.684], [-3.869, 3.869, -0.684], [-7.738, 7.738, -0.684], [0.0, 0.0, -0.684], [-7.738, 5.804, 0.684], [0.0, 5.804, 0.684], [-3.869, 5.804, 0.684], [-7.738, 9.673, 0.684], [0.0, 1.935, 0.684], [-1.935, 5.804, 2.052], [-9.673, 9.673, 2.052], [-1.935, 1.935, 2.052], [-5.804, 5.804, 2.052], [-5.804, 9.673, 2.052], [-5.804, 3.869, 3.42], [1.935, 3.869, 3.42], [-1.935, 3.869, 3.42], [-5.804, 7.738, 3.42], [-9.673, 7.738, 3.42], [0.0, 3.869, 4.788], [-7.738, 7.738, 4.788], [0.0, 0.0, 4.788], [-3.869, 3.869, 4.788], [-3.869, 7.738, 4.788], [-0.058, 5.786, 6.193], [-7.72, 9.698, 6.159], [-0.027, 1.956, 6.179], [-3.828, 5.801, 6.225], [-7.712, 5.782, 6.096], [-5.723, 9.732, 7.463], [-5.839, 5.698, 7.496], [1.93, 1.962, 7.497], [-1.988, 1.957, 7.52], [-1.906, 5.807, 7.707], [-5.789, 7.696, 8.703], [-9.523, 7.799, 8.831], [1.97, 3.881, 8.945], [-2.224, 3.787, 9.016], [-5.633, 3.985, 9.209], [-3.826, 6.858, 9.666], [-7.506, 8.722, 9.916], [-0.118, 3.725, 10.028], [-2.211, 1.852, 10.876], [-3.816, 4.477, 11.03], [3.128, 3.248, 11.019], [-5.996, 6.795, 11.236], [-9.542, 7.625, 11.237], [-1.102, 5.778, 11.296], [0.341, 1.768, 11.354], [-4.82, 9.064, 11.662], [-2.81, 7.689, 11.986], [-7.16, 9.236, 12.545], [-0.841, 3.502, 12.814], [-5.135, 5.309, 13.12], [1.407, 5.122, 13.228], [1.738, 2.584, 13.401], [-9.128, 8.053, 13.524], [-0.09, 0.503, 13.498], [-4.073, 3.007, 13.648], [-7.499, 6.261, 13.644], [-2.647, 5.398, 13.641], [-5.15, 7.762, 13.867], [-2.66, 7.682, 15.036], [-1.466, 2.392, 15.303], [0.448, 4.347, 15.341], [-7.816, 8.826, 15.383], [-9.809, 6.807, 15.463], [-4.636, 5.669, 15.588], [1.097, 1.725, 16.443], [-2.045, 5.018, 16.343], [-5.223, 8.207, 16.609], [3.064, 3.66, 16.381], [-4.026, 3.078, 16.556], [-7.22, 6.285, 16.516], [-0.514, 3.392, 17.944], [-3.589, 6.558, 18.081], [-6.951, 9.794, 17.966], [1.47, 5.287, 17.954], [-5.651, 4.658, 18.045], [-8.854, 7.872, 18.01], [2.076, 2.718, 19.076], [-1.078, 5.978, 19.213], [-4.367, 9.151, 19.218], [0.165, 0.776, 19.162], [-3.047, 3.992, 19.21], [-6.215, 7.224, 19.162], [0.553, 4.376, 20.64], [-2.688, 7.58, 20.746], [-9.832, 6.886, 20.783], [-1.421, 2.434, 20.717], [-4.607, 5.636, 20.687], [-7.86, 8.868, 20.59]]}, "structure_relaxed_in_r2scan": {"lattice_angstrom": [[3.869, 3.869, 0.0], [-11.608, 7.738, 0.0], [-0.412, 1.836, 37.897]], "species": ["Ti", "Ti", "Ti", "Ti", "Ti", "Ti", "Ti", "Ti", "Ti", "Ti", "Ti", "Ti", "P", "P", "P", "Ti", "Ti", "P", "P", "Ti", "Al", "Al", "Ti", "Al", "Al", "Al", "P", "P", "P", "P", "P", "Al", "Al", "Al", "Al", "Al", "P", "P", "P", "P", "P", "Al", "Al", "Al", "Al", "Al", "P", "P", "P", "P", "P", "Al", "Al", "Al", "Al", "Al", "P", "P", "P", "P", "P", "Al", "Al", "Al", "Al", "Al", "P", "P", "P", "P", "P", "Al", "Al", "Al", "Al", "Al", "P", "P", "P", "P", "P", "Al", "Al", "Al", "Al", "Al", "P", "P", "P", "P", "P", "Al", "Al", "Al", "Al", "Al", "P", "P", "P", "P", "P", "Al", "Al", "Al", "Ti", "Ti", "Al", "Ti", "Ti", "Al", "P", "P", "Ti", "Ti", "Ti", "P", "P", "Ti", "P", "Ti", "Ti", "Ti", "Ti", "Ti", "Ti", "Ti", "Ti", "Ti", "Ti", "Ti", "Ti", "Ti", "Ti", "Ti", "Ti", "Ti", "Ti", "Ti", "Ti", "Ti", "Ti", "Ti", "Ti", "Ti", "Ti", "Ti", "Ti", "Ti", "Ti", "Ti", "Ti", "Ti", "Ti", "Ti"], "cartesian_positions_angstrom": [[-2.988, 8.328, -16.347], [-4.83, 6.382, -16.245], [-10.047, 7.664, -16.255], [-8.085, 9.673, -16.001], [-1.649, 3.184, -16.121], [0.339, 5.189, -15.863], [1.272, 2.855, -14.464], [-0.737, 0.831, -14.751], [-6.905, 7.453, -14.655], [-1.913, 6.362, -14.454], [-4.984, 9.456, -14.537], [-3.837, 4.325, -14.528], [-6.304, 5.056, -14.085], [-9.221, 8.351, -14.017], [-0.973, 4.076, -13.854], [-7.466, 10.167, -13.251], [-2.88, 2.152, -13.221], [2.338, 4.04, -12.527], [-5.95, 8.362, -12.59], [-3.652, 7.75, -12.162], [-2.79, 5.049, -12.205], [-4.9, 3.436, -11.946], [-5.804, 6.009, -11.935], [-8.403, 7.641, -11.798], [0.084, 3.712, -11.646], [-11.164, 7.771, -11.099], [-0.018, 5.739, -10.397], [-7.731, 5.731, -10.399], [-3.853, 6.085, -10.298], [-7.815, 9.515, -10.222], [0.028, 2.024, -10.044], [-1.941, 5.796, -8.958], [-5.796, 9.589, -8.963], [-2.012, 1.961, -8.894], [-5.826, 5.798, -8.938], [-9.628, 9.725, -8.755], [-1.962, 3.894, -7.541], [-1.912, 7.73, -7.574], [-9.671, 7.683, -7.552], [-5.784, 7.707, -7.534], [1.942, 3.935, -7.465], [-11.582, 7.742, -6.143], [-3.846, 7.733, -6.173], [-7.738, 7.73, -6.169], [-0.019, 3.871, -6.152], [-3.879, 3.879, -6.158], [0.0, 1.935, -4.788], [-7.738, 5.804, -4.788], [-7.738, 9.673, -4.788], [0.0, 5.804, -4.788], [-3.869, 5.804, -4.788], [-5.804, 9.673, -3.42], [-1.935, 5.804, -3.42], [-5.804, 5.804, -3.42], [-9.673, 9.673, -3.42], [-1.935, 1.935, -3.42], [-9.673, 7.738, -2.052], [-5.804, 3.869, -2.052], [-5.804, 7.738, -2.052], [1.935, 3.869, -2.052], [-1.935, 3.869, -2.052], [-3.869, 7.738, -0.684], [0.0, 3.869, -0.684], [-3.869, 3.869, -0.684], [-7.738, 7.738, -0.684], [0.0, 0.0, -0.684], [-7.738, 5.804, 0.684], [0.0, 5.804, 0.684], [-3.869, 5.804, 0.684], [-7.738, 9.673, 0.684], [0.0, 1.935, 0.684], [-1.935, 5.804, 2.052], [-9.673, 9.673, 2.052], [-1.935, 1.935, 2.052], [-5.804, 5.804, 2.052], [-5.804, 9.673, 2.052], [-5.804, 3.869, 3.42], [1.935, 3.869, 3.42], [-1.935, 3.869, 3.42], [-5.804, 7.738, 3.42], [-9.673, 7.738, 3.42], [0.0, 3.869, 4.788], [-7.738, 7.738, 4.788], [0.0, 0.0, 4.788], [-3.869, 3.869, 4.788], [-3.869, 7.738, 4.788], [-0.046, 5.79, 6.189], [-7.716, 9.699, 6.155], [-0.029, 1.952, 6.175], [-3.833, 5.796, 6.203], [-7.715, 5.785, 6.09], [-5.722, 9.723, 7.47], [-5.843, 5.692, 7.494], [1.934, 1.958, 7.498], [-1.981, 1.967, 7.536], [-1.916, 5.823, 7.683], [-5.744, 7.69, 8.697], [-9.508, 7.796, 8.81], [1.949, 3.867, 8.936], [-2.22, 3.818, 9.004], [-5.654, 3.978, 9.181], [-3.802, 6.794, 9.675], [-7.521, 8.643, 9.89], [-0.122, 3.698, 10.036], [-2.196, 1.866, 10.815], [-3.806, 4.429, 11.059], [3.129, 3.202, 10.986], [-5.954, 6.792, 11.255], [-9.57, 7.588, 11.251], [-1.124, 5.719, 11.342], [0.338, 1.722, 11.342], [-4.828, 9.02, 11.675], [-2.78, 7.69, 11.998], [-7.164, 9.2, 12.495], [-0.857, 3.436, 12.793], [-5.131, 5.304, 13.134], [1.392, 5.114, 13.17], [1.71, 2.556, 13.421], [-9.104, 8.044, 13.517], [-0.118, 0.454, 13.478], [-4.083, 3.001, 13.63], [-7.508, 6.22, 13.641], [-2.64, 5.352, 13.677], [-5.144, 7.749, 13.872], [-2.665, 7.663, 15.068], [-1.498, 2.406, 15.265], [0.399, 4.348, 15.3], [-7.777, 8.85, 15.368], [-9.906, 6.864, 15.47], [-4.65, 5.668, 15.603], [1.103, 1.73, 16.426], [-2.08, 5.04, 16.429], [-5.229, 8.242, 16.555], [2.972, 3.695, 16.394], [-4.027, 3.072, 16.514], [-7.237, 6.304, 16.487], [-0.516, 3.383, 17.862], [-3.632, 6.59, 18.098], [-6.986, 9.821, 17.966], [1.44, 5.31, 17.998], [-5.657, 4.631, 18.033], [-8.891, 7.898, 17.998], [2.052, 2.766, 19.083], [-1.087, 5.957, 19.156], [-4.356, 9.184, 19.095], [0.161, 0.773, 19.052], [-3.058, 4.021, 19.116], [-6.243, 7.25, 19.025], [0.487, 4.36, 20.688], [-2.724, 7.54, 20.712], [-9.918, 6.868, 20.679], [-1.449, 2.418, 20.543], [-4.673, 5.599, 20.62], [-7.928, 8.841, 20.531]]}}, {"contact_face": "(10-11)", "contact_strains_percent": [2.7, -6.1], "area_angstrom2": 74.9, "formula": "Al39P46Ti56", "electron_barrier_eV": 0.3, "hole_barrier_eV": 1.96, "interface_energy_J_per_m2": -0.55, "depth_of_the_deepest_atom_whose_bonding_differs_from_the_bulks_angstrom": 4.2, "k_mesh": [6, 2, 1], "largest_force_eV_per_angstrom": 0.155, "relaxation_settled": true, "thickest_mixed_layer_angstrom": 3.1, "contact_atoms": 56, "contact_atoms_over_3.6_angstrom_from_the_semiconductors": 26, "structure_from_the_learned_potential": {"lattice_angstrom": [[3.869, 3.869, 0.0], [-11.608, 7.738, 0.0], [3.443, -5.56, 34.76]], "species": ["Ti", "Ti", "Ti", "Ti", "Ti", "Ti", "Ti", "Ti", "Ti", "Ti", "P", "Ti", "Ti", "Ti", "Ti", "Ti", "Ti", "Ti", "Ti", "Ti", "P", "P", "P", "P", "Ti", "Al", "Al", "Ti", "Al", "Al", "Al", "P", "P", "P", "P", "P", "Al", "Al", "Al", "Al", "Al", "P", "P", "P", "P", "P", "Al", "Al", "Al", "Al", "Al", "P", "P", "P", "P", "P", "Al", "Al", "Al", "Al", "Al", "P", "P", "P", "P", "P", "Al", "Al", "Al", "Al", "Al", "P", "P", "P", "P", "P", "Al", "Al", "Al", "Al", "Al", "P", "P", "P", "P", "P", "Al", "Al", "Al", "Al", "Al", "P", "P", "P", "P", "P", "Al", "Al", "Al", "Al", "Ti", "Ti", "Ti", "Ti", "Ti", "P", "P", "P", "P", "P", "P", "Ti", "Ti", "Ti", "Ti", "Ti", "Ti", "Ti", "Ti", "Ti", "Ti", "Ti", "Ti", "Ti", "Ti", "Ti", "Ti", "Ti", "Ti", "Ti", "Ti", "Ti", "Ti", "Ti", "Ti", "Ti", "Ti", "Ti", "Ti", "Ti", "Ti"], "cartesian_positions_angstrom": [[-5.418, 8.542, -14.249], [-7.906, 9.828, -14.162], [1.315, 3.608, -14.154], [-3.584, 6.372, -14.194], [-1.142, 5.124, -14.146], [-2.502, 2.657, -14.087], [-6.961, 6.295, -14.047], [-0.069, 1.184, -14.058], [-5.156, 4.096, -13.946], [-9.427, 7.512, -13.757], [-3.551, 8.277, -12.35], [-0.52, 3.558, -11.869], [1.951, 1.916, -11.775], [-5.28, 5.976, -11.852], [1.911, 4.936, -11.764], [-2.068, 6.403, -11.734], [-3.316, 3.844, -11.776], [-7.301, 11.174, -11.645], [-6.05, 8.655, -11.643], [-8.049, 6.713, -11.364], [-0.077, 5.703, -10.428], [0.014, 1.608, -10.227], [-7.872, 9.077, -10.14], [-3.751, 5.526, -10.03], [-3.756, 8.005, -9.851], [-6.107, 6.344, -9.299], [-5.722, 9.801, -9.089], [0.068, 3.744, -9.086], [-1.988, 1.907, -8.938], [-1.838, 5.947, -8.778], [-9.633, 9.508, -8.748], [-5.708, 7.887, -7.578], [-5.86, 4.113, -7.652], [-1.915, 3.871, -7.534], [1.933, 3.837, -7.484], [-9.695, 7.638, -7.434], [-11.595, 7.727, -6.1], [-3.828, 7.747, -6.16], [-7.684, 7.736, -6.175], [-0.006, 3.857, -6.077], [-3.946, 3.903, -6.206], [0.0, 1.935, -4.788], [-7.738, 5.804, -4.788], [-7.738, 9.673, -4.788], [0.0, 5.804, -4.788], [-3.869, 5.804, -4.788], [-5.804, 9.673, -3.42], [-1.935, 5.804, -3.42], [-5.804, 5.804, -3.42], [-9.673, 9.673, -3.42], [-1.935, 1.935, -3.42], [-9.673, 7.738, -2.052], [-5.804, 3.869, -2.052], [-5.804, 7.738, -2.052], [1.935, 3.869, -2.052], [-1.935, 3.869, -2.052], [-3.869, 7.738, -0.684], [0.0, 3.869, -0.684], [-3.869, 3.869, -0.684], [-7.738, 7.738, -0.684], [0.0, 0.0, -0.684], [-7.738, 5.804, 0.684], [0.0, 5.804, 0.684], [-3.869, 5.804, 0.684], [-7.738, 9.673, 0.684], [0.0, 1.935, 0.684], [-1.935, 5.804, 2.052], [-9.673, 9.673, 2.052], [-1.935, 1.935, 2.052], [-5.804, 5.804, 2.052], [-5.804, 9.673, 2.052], [-5.804, 3.869, 3.42], [1.935, 3.869, 3.42], [-1.935, 3.869, 3.42], [-5.804, 7.738, 3.42], [-9.673, 7.738, 3.42], [0.0, 3.869, 4.788], [-7.738, 7.738, 4.788], [0.0, 0.0, 4.788], [-3.869, 3.869, 4.788], [-3.869, 7.738, 4.788], [0.048, 5.802, 6.201], [-7.756, 9.674, 6.178], [0.016, 1.94, 6.15], [-3.859, 5.81, 6.167], [-7.799, 5.796, 6.147], [-5.851, 5.841, 7.43], [-1.914, 5.786, 7.522], [-1.85, 1.824, 7.567], [-5.836, 9.745, 7.558], [1.913, 1.952, 7.557], [-1.913, 7.807, 8.844], [-5.838, 7.712, 8.878], [-1.822, 3.815, 8.952], [-9.776, 7.79, 8.938], [2.136, 3.8, 9.031], [0.182, 4.784, 9.794], [-3.748, 4.692, 9.956], [-7.794, 7.93, 10.177], [-3.98, 7.431, 10.342], [-6.126, 5.701, 10.785], [-1.592, 6.429, 10.96], [-10.401, 7.398, 11.349], [-2.414, 2.861, 11.523], [1.832, 3.44, 11.59], [-8.393, 5.897, 11.475], [-8.062, 9.418, 12.022], [-0.307, 1.398, 12.188], [-4.512, 4.396, 12.205], [-0.297, 4.751, 12.217], [-5.419, 7.386, 12.343], [-3.148, 8.028, 13.051], [-5.864, 9.407, 13.578], [-7.627, 7.291, 13.422], [1.624, 5.053, 13.85], [-0.602, 6.602, 13.931], [-2.513, 4.721, 13.71], [-7.976, 11.102, 13.926], [-9.856, 9.072, 13.826], [-0.323, 3.098, 14.076], [-5.04, 5.88, 14.096], [-5.603, 7.932, 16.015], [-8.009, 9.245, 16.005], [1.562, 3.366, 16.122], [-0.836, 5.07, 16.185], [-2.94, 6.684, 15.739], [-7.146, 5.623, 15.854], [-9.508, 6.993, 16.0], [0.042, 1.062, 16.243], [-2.274, 2.687, 16.179], [-4.437, 4.285, 16.3], [-7.45, 7.593, 18.239], [-9.804, 9.073, 18.309], [-0.332, 3.146, 18.27], [-2.6, 4.786, 18.451], [-5.094, 6.203, 18.207], [-4.969, 9.062, 18.438], [-7.331, 10.525, 18.396], [2.084, 4.593, 18.475], [-0.109, 6.23, 18.502], [-2.61, 7.664, 18.368]]}, "structure_relaxed_in_r2scan": {"lattice_angstrom": [[3.869, 3.869, 0.0], [-11.608, 7.738, 0.0], [3.513, -5.461, 34.708]], "species": ["Ti", "Ti", "Ti", "Ti", "Ti", "Ti", "Ti", "Ti", "Ti", "Ti", "P", "Ti", "Ti", "Ti", "Ti", "Ti", "Ti", "Ti", "Ti", "Ti", "P", "P", "P", "P", "Ti", "Al", "Al", "Ti", "Al", "Al", "Al", "P", "P", "P", "P", "P", "Al", "Al", "Al", "Al", "Al", "P", "P", "P", "P", "P", "Al", "Al", "Al", "Al", "Al", "P", "P", "P", "P", "P", "Al", "Al", "Al", "Al", "Al", "P", "P", "P", "P", "P", "Al", "Al", "Al", "Al", "Al", "P", "P", "P", "P", "P", "Al", "Al", "Al", "Al", "Al", "P", "P", "P", "P", "P", "Al", "Al", "Al", "Al", "Al", "P", "P", "P", "P", "P", "Al", "Al", "Al", "Al", "Ti", "Ti", "Ti", "Ti", "Ti", "P", "P", "P", "P", "P", "P", "Ti", "Ti", "Ti", "Ti", "Ti", "Ti", "Ti", "Ti", "Ti", "Ti", "Ti", "Ti", "Ti", "Ti", "Ti", "Ti", "Ti", "Ti", "Ti", "Ti", "Ti", "Ti", "Ti", "Ti", "Ti", "Ti", "Ti", "Ti", "Ti", "Ti"], "cartesian_positions_angstrom": [[-5.452, 8.479, -14.245], [-7.895, 9.853, -14.2], [1.304, 3.58, -14.113], [-3.557, 6.326, -14.168], [-1.124, 5.091, -14.143], [-2.532, 2.623, -14.108], [-7.015, 6.249, -13.973], [-0.138, 1.162, -14.092], [-5.191, 4.096, -13.941], [-9.42, 7.568, -13.782], [-3.539, 8.244, -12.296], [-0.563, 3.56, -11.858], [1.945, 1.899, -11.753], [-5.297, 6.012, -11.86], [1.833, 4.979, -11.703], [-2.074, 6.351, -11.73], [-3.305, 3.852, -11.787], [-7.347, 11.197, -11.731], [-5.996, 8.685, -11.61], [-8.018, 6.741, -11.322], [-0.12, 5.755, -10.376], [0.005, 1.517, -10.223], [-7.864, 9.103, -10.145], [-3.798, 5.491, -10.007], [-3.851, 8.008, -9.817], [-6.126, 6.315, -9.264], [-5.772, 9.834, -9.086], [0.115, 3.697, -9.169], [-1.992, 1.929, -8.974], [-1.886, 5.891, -8.769], [-9.615, 9.549, -8.756], [-5.703, 7.904, -7.576], [-5.849, 4.073, -7.64], [-1.902, 3.847, -7.512], [1.931, 3.869, -7.461], [-9.675, 7.67, -7.436], [-11.589, 7.729, -6.122], [-3.823, 7.744, -6.168], [-7.67, 7.74, -6.188], [0.009, 3.856, -6.085], [-3.939, 3.891, -6.212], [0.0, 1.935, -4.788], [-7.738, 5.804, -4.788], [-7.738, 9.673, -4.788], [0.0, 5.804, -4.788], [-3.869, 5.804, -4.788], [-5.804, 9.673, -3.42], [-1.935, 5.804, -3.42], [-5.804, 5.804, -3.42], [-9.673, 9.673, -3.42], [-1.935, 1.935, -3.42], [-9.673, 7.738, -2.052], [-5.804, 3.869, -2.052], [-5.804, 7.738, -2.052], [1.935, 3.869, -2.052], [-1.935, 3.869, -2.052], [-3.869, 7.738, -0.684], [0.0, 3.869, -0.684], [-3.869, 3.869, -0.684], [-7.738, 7.738, -0.684], [0.0, 0.0, -0.684], [-7.738, 5.804, 0.684], [0.0, 5.804, 0.684], [-3.869, 5.804, 0.684], [-7.738, 9.673, 0.684], [0.0, 1.935, 0.684], [-1.935, 5.804, 2.052], [-9.673, 9.673, 2.052], [-1.935, 1.935, 2.052], [-5.804, 5.804, 2.052], [-5.804, 9.673, 2.052], [-5.804, 3.869, 3.42], [1.935, 3.869, 3.42], [-1.935, 3.869, 3.42], [-5.804, 7.738, 3.42], [-9.673, 7.738, 3.42], [0.0, 3.869, 4.788], [-7.738, 7.738, 4.788], [0.0, 0.0, 4.788], [-3.869, 3.869, 4.788], [-3.869, 7.738, 4.788], [0.047, 5.812, 6.192], [-7.762, 9.676, 6.167], [0.009, 1.936, 6.142], [-3.872, 5.806, 6.162], [-7.805, 5.8, 6.136], [-5.868, 5.848, 7.433], [-1.921, 5.779, 7.505], [-1.852, 1.84, 7.586], [-5.844, 9.763, 7.557], [1.902, 1.975, 7.562], [-2.048, 7.792, 8.815], [-5.864, 7.731, 8.852], [-1.793, 3.864, 8.937], [-9.76, 7.802, 8.922], [2.063, 3.827, 9.014], [0.178, 4.903, 9.869], [-3.844, 4.415, 9.891], [-7.783, 7.947, 10.194], [-4.009, 7.622, 10.316], [-6.002, 5.757, 10.856], [-1.804, 6.307, 11.065], [-10.382, 7.418, 11.334], [-2.394, 2.806, 11.61], [1.837, 3.525, 11.568], [-8.338, 5.934, 11.491], [-8.067, 9.443, 12.023], [-0.295, 1.368, 12.23], [-4.482, 4.304, 12.182], [-0.323, 4.706, 12.261], [-5.371, 7.438, 12.396], [-3.106, 8.051, 13.098], [-5.826, 9.49, 13.594], [-7.568, 7.322, 13.428], [1.631, 5.091, 13.897], [-0.742, 6.534, 13.918], [-2.515, 4.533, 13.758], [-8.0, 11.072, 13.992], [-9.856, 9.035, 13.816], [-0.267, 3.09, 14.14], [-4.932, 5.843, 14.076], [-5.6, 7.908, 15.978], [-7.982, 9.208, 15.973], [1.648, 3.312, 16.146], [-0.758, 4.982, 16.165], [-2.97, 6.551, 15.932], [-7.126, 5.573, 15.818], [-9.502, 6.953, 16.035], [0.067, 1.056, 16.276], [-2.227, 2.634, 16.283], [-4.453, 4.147, 16.258], [-7.37, 7.569, 18.198], [-9.76, 9.007, 18.263], [-0.238, 3.167, 18.288], [-2.569, 4.778, 18.338], [-5.026, 6.2, 18.104], [-4.948, 9.088, 18.39], [-7.358, 10.508, 18.383], [2.138, 4.666, 18.521], [-0.143, 6.232, 18.531], [-2.583, 7.684, 18.446]]}}], "notes_on_the_results": {"notes": ["in cells 1, 2, 3 and 4 the two interfaces together are rich in the semiconductor's anions, as the search could choose among a face's endings and add atoms; a real contact with fewer to draw on could have another barrier", "in all of its cells the two crystals have mixed, so the interface isn't abrupt: the barrier there is that of the mixed layer found, and not of the contact's own crystal and face, and the interface energy includes the heat of that reaction, as far as this thin cell and short search let it go", "the search could add or remove atoms at the chemical potentials given, as if from a reservoir, and the interface energy includes what that gained; had the two crystals been their only source, with pure elements left over, the same cells would give −0.21 J/m², or less if those elements reacted in turn"]}, "run_times": ["structure search with the learned potential PET-MAD, 10 runs (80 to 224 atoms): 348 to 949 s each on 16 vCPUs (AMD EPYC, Intel Xeon).", "r²SCAN relaxation in our DFT code, 4 runs (80 to 154 atoms): 126 to 523 s each on 16 vCPUs (AMD EPYC, Intel Xeon).", "r²SCAN single point in our DFT code (122 atoms): 812 s on 16 vCPUs (Intel Xeon).", "r²SCAN single point in our DFT code, 3 runs (80 to 154 atoms): 54 to 367 s each on 16 vCPUs (AMD EPYC, Intel Xeon)."]}